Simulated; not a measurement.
{"formula": "Mn2TeS6", "space_group": "C2/m", "property": "phonon spectrum", "method": {"name": "harmonic phonons by finite displacements in r²SCAN+rVV10", "program": "The DFT code for the forces and phonopy 4.13 for the interpolation, with our own scripts for the force constants and sums", "known_error": "In our tests of r²SCAN on magnetic insulators, mostly with a U, the highest optical frequency at Γ, without any longitudinal shift, was typically 1% from the measured one and at worst 35% (17 crystals), and the entropy, which lacks the spins' part, up to 22% too low (4)."}, "notes": ["The force constants are from frozen waves at 6 distinct wavevectors, on a superlattice that is at least 6 Å across. The softest waves were calculated again with more k-points.", "The band gap in r²SCAN+rVV10 is too small for Born charges, so the LO–TO splitting is left out near Γ, and the top of each band of modes may be too low. So may the highest frequency, and any gap between the bands may be too wide or not be real.", "The sums over the modes are given whether or not the crystal survives to each temperature, and leave out anharmonicity, thermal expansion and the spins' part.", "An instability between the calculated wavevectors could be missed, as could a weak one to a uniform strain.", "The Debye temperature is that of a Debye spectrum with the same mean frequency, and can lie far from the usual one, which rests on the sound waves.", "Wavevectors q are in the reciprocal axes of the conventional cell.", "The values leave out spin–orbit coupling.", "The remaining notes are on the crystal's structure and ground state.", "r²SCAN+rVV10 can choose the wrong magnetic order, or give one to a crystal that really has none."], "caution": "Some of these results are doubtful; see the notes after them.", "values": {"has_imaginary_modes": false, "highest_frequency_cm-1": 369, "optical_frequencies_at_gamma_cm-1": [54, 89, 109, 126, 149, 151, 178, 186, 222, 233, 236, 251, 257, 262, 275, 278, 287, 289, 290, 293, 324, 338, 343, 366], "frequencies_at_zone_boundary_cm-1": {"q = (1, 0, 1/2)": [16, 27, 55, 67, 88, 103, 121, 140, 156, 184, 186, 225, 230, 236, 254, 257, 260, 275, 278, 282, 287, 290, 292, 325, 342, 348, 369], "q = (1, 0, 0)": [24, 49, 58, 66, 96, 104, 117, 118, 157, 186, 204, 218, 238, 246, 246, 261, 276, 277, 284, 287, 292, 296, 305, 333, 336, 345, 357], "q = (0, 0, 1/2)": [38, 43, 58, 69, 98, 103, 115, 120, 148, 186, 199, 223, 235, 249, 253, 259, 273, 276, 284, 287, 291, 296, 311, 331, 340, 343, 355], "q = (1/2, 1/2, 0)": [52, 86, 125, 133, 133, 162, 170, 178, 196, 206, 210, 221, 236, 241, 248, 253, 254, 264, 266, 274, 277, 292, 294, 309, 316, 340, 347], "q = (1/2, 1/2, 1/2)": [53, 88, 121, 131, 133, 166, 172, 176, 197, 202, 203, 218, 242, 242, 248, 256, 259, 263, 270, 274, 277, 293, 294, 308, 314, 340, 345]}, "dispersion_cm-1": {"(ζ, 0, 0)": {"ζ = 0": [0, 0, 0, 54, 89, 109, 126, 149, 151, 178, 186, 222, 233, 236, 251, 257, 262, 275, 278, 287, 289, 290, 293, 324, 338, 343, 366], "ζ = 1/2*": [15, 33, 53, 55, 83, 113, 121, 134, 154, 180, 198, 220, 235, 246, 249, 261, 266, 272, 276, 286, 293, 294, 301, 326, 338, 345, 362], "ζ = 1": [24, 49, 58, 66, 96, 104, 117, 118, 157, 186, 204, 218, 238, 246, 246, 261, 276, 277, 284, 287, 292, 296, 305, 333, 336, 345, 357]}, "(0, ζ, 0)": {"ζ = 0": [0, 0, 0, 54, 89, 109, 126, 149, 151, 178, 186, 222, 233, 236, 251, 257, 262, 275, 278, 287, 289, 290, 293, 324, 338, 343, 366], "ζ = 1/2*": [52, 86, 126, 131, 135, 158, 174, 180, 193, 205, 211, 220, 240, 240, 248, 252, 256, 258, 266, 275, 280, 292, 294, 311, 313, 343, 345], "ζ = 1": [24, 49, 58, 66, 96, 104, 117, 118, 157, 186, 204, 218, 238, 246, 246, 261, 276, 277, 284, 287, 292, 296, 305, 333, 336, 345, 357]}, "(0, 0, ζ)": {"ζ = 0": [0, 0, 0, 54, 89, 109, 126, 149, 151, 178, 186, 222, 233, 236, 251, 257, 262, 275, 278, 287, 289, 290, 293, 324, 338, 343, 366], "ζ = 1/4*": [19, 33, 54, 57, 83, 114, 120, 133, 149, 181, 195, 223, 234, 249, 250, 261, 266, 273, 276, 286, 292, 293, 304, 324, 337, 346, 362], "ζ = 1/2": [38, 43, 58, 69, 98, 103, 115, 120, 148, 186, 199, 223, 235, 249, 253, 259, 273, 276, 284, 287, 291, 296, 311, 331, 340, 343, 355]}}, "density_of_states": {"bin_width_cm-1": 20, "percent_of_modes": [0, 1, 4, 2, 4, 3, 7, 3, 5, 7, 4, 9, 10, 13, 9, 7, 5, 5, 1]}, "mean_frequency_cm-1": 220, "mean_frequency_by_element_cm-1": {"Mn": 226, "Te": 123, "S": 235}, "debye_temperature_of_the_mean_frequency_K": 423, "widest_gap_cm-1": 0, "zero_point_energy_meV_per_atom": 41.0, "vibrational_free_energy_meV_per_atom": {"50 K": 41, "100 K": 38, "200 K": 24, "298 K": 0, "600 K": -114, "1000 K": -324}, "vibrational_entropy_J_per_K_mol_atoms": {"50 K": 2.3, "100 K": 7.6, "200 K": 18.9, "298 K": 27.4, "600 K": 43.9, "1000 K": 56.5}, "isochoric_heat_capacity_J_per_K_mol_atoms": {"50 K": 4.3, "100 K": 12.0, "200 K": 20.0, "298 K": 22.5, "600 K": 24.3, "1000 K": 24.7}, "isochoric_specific_heat_at_298_K_J_per_g_K": 0.47, "mean_on_site_force_constant_N_per_m": {"Mn": 193, "Te": 158, "S": 114}, "rms_displacement_along_one_axis_at_298_K_Å": null, "rms_displacement_along_one_axis_at_0_K_Å": null, "rms_displacement_by_axis_at_298_K_Å": null}, "structure": {"cell": {"a": 15.129, "b": 3.488, "c": 7.239, "beta": 103.17}, "sites": [["Mn", "4i", 0.3295, 0, 0.6572], ["Te", "2a", 0, 0, 0], ["S", "4i", 0.1771, 0, 0.1234], ["S", "4i", 0.1724, 0, 0.5632], ["S", "4i", 0.4899, 0, 0.727]], "relaxed_in": "r²SCAN+rVV10", "starting_structure": "a calculated one from the Alexandria database"}, "ground_state": {"method": "r²SCAN+rVV10", "program": "dft", "energy_above_hull_meV_per_atom": 64, "magnetic_order": "antiferromagnetic"}, "notes_on_the_results": {"notes": ["With so small a gap the electrons are smeared by 0.15 eV, as a metal's are, which can put some of them across it.", "No mode is imaginary at the wavevectors that were calculated. Between them the interpolation dips to 6i cm⁻¹ in a few modes, which is probably its own error.", "The zone's boundary is listed only where a wave doubles the cell. The softest mode there has 46% of its kinetic energy on S, 28% on Te and 26% on Mn. S moves furthest.", "The spectrum has no gap wider than 6 cm⁻¹.", "The displacements are unsettled and may be far off, and the sums at 50 to 200 K are less sure than the rest, since they rest on the longest waves, which the interpolation makes too soft.", "The forces are those of its calculated antiferromagnetic order at 0 K.", "The dispersion's lines are in the reciprocal axes of the conventional cell, and run from Γ up to the wave that doubles the primitive cell. A point with * is interpolated, which is least sure for the lowest branches, and can make a real mode imaginary. On a superlattice under 10 Å across, a low mode with * can be off by half or more, as one was in our test of HfVGe. Here the interpolation may well make the lowest modes too soft. Without the LO–TO splitting, its longitudinal modes may be too low at ζ = 0, and any interpolated point is less sure.", "The remaining notes are on the crystal's structure and ground state.", "Calculated moments can open a gap as narrow as this crystal's in one that is really a metal, as r²SCAN's do in TaSe₂, though a real gap may also be wider."]}, "run_times": {"this_property": ["r²SCAN+rVV10 single point, 102 runs (spin-polarised): from 23 s (18 atoms, 192 k-points) to 7.5 min (36 atoms, 216 k-points) on 16 vCPUs, summing to 3.5 h.", "phonopy, phonon spectrum and thermal properties from given force constants (9 atoms): 2 s on 4 vCPUs (AMD EPYC).", "phonopy, phonon density of states from given force constants (9 atoms): 2 s on 4 vCPUs (AMD EPYC).", "phonopy, phonon dispersion from given force constants (9 atoms): 1 s on 4 vCPUs (AMD EPYC).", "Together these used 56 vCPU-hours."]}}